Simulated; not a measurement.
{"formula": "ZnC2S2O6F6", "space_group": "R-3", "property": "Seebeck coefficient against doping and temperature", "of": {"carriers": "electrons"}, "method": {"name": "Boltzmann equation at a constant relaxation time, on r²SCAN's bands with spin–orbit coupling and without rVV10", "program": "The DFT code and BoltzTraP2 26.3.1", "known_error": "In our only tests with gaps over 1 eV in r²SCAN, on three oxides and TiCoSb, whose gaps reach 2.2 eV, it fell short of all 14 measured coefficients, typically by a third. Our checks add no k-points between the lines that a note describes, so a value can occasionally be off by several times what they show, above all where many bands cross near an edge, as in a supercell."}, "notes": ["Each mass is that of one parabolic band with as many electrons and the same conductivity or Seebeck coefficient.", "While one sign of carrier conducts, the coefficient depends on how the relaxation time changes with energy, and not on its length. The second set of values has scattering in proportion to the density of states, which in doped crystals missed measurements by more, nearly always falling short, and sometimes had the wrong sign.", "The highest power factor is sought among the dopings of 10¹⁷ to 10²¹ per cm³ that give the coefficient the carriers' own sign, and leave the Fermi level within 0.5 eV of the gap.", "Doping only moves the Fermi level in the static crystal's bands, which is crude at 10²¹ per cm³. Phonon drag and polarons are left out, and whether the crystal can be so doped or so heated isn't calculated.", "The remaining notes are on the crystal's structure and ground state.", "The gap in r²SCAN+rVV10 is typically 20 to 30% too narrow, by our tests."], "caution": "Some of these results are doubtful; see the notes after them.", "values": {"net_doping_per_cm3": [1e+18, 1e+19, 1e+20, 1e+21], "seebeck_coefficient_microvolt_per_K": {"300 K": [-571, -373, -176, -40], "600 K": [-645, -446, -250, -79], "900 K": [-694, -496, -299, -110]}, "seebeck_coefficient_with_scattering_by_density_of_states_microvolt_per_K": {"300 K": [-558, -359, -162, 28], "600 K": [-615, -416, -218, -21], "900 K": [-659, -460, -262, -61]}, "seebeck_coefficient_by_axis_microvolt_per_K": {"a": {"300 K": [-571, -373, -176, -38], "600 K": [-644, -446, -250, -78], "900 K": [-694, -495, -298, -109]}, "c": {"300 K": [-522, -326, -160, -223], "600 K": [-772, -575, -389, -199], "900 K": [-794, -596, -398, -190]}}, "conductivity_over_relaxation_time_1e18_per_ohm_m_s": {"300 K": [0.017, 0.17, 1.6, 9.6], "600 K": [0.012, 0.12, 1.1, 6.9], "900 K": [0.0072, 0.072, 0.69, 4.8]}, "conductivity_over_relaxation_time_by_axis_1e18_per_ohm_m_s": {"a": {"300 K": [0.025, 0.25, 2.5, 14], "600 K": [0.018, 0.18, 1.7, 10], "900 K": [0.011, 0.11, 1.0, 7.0]}, "c": {"300 K": [0.00016, 0.0015, 0.011, 0.29], "600 K": [0.00017, 0.0017, 0.017, 0.23], "900 K": [0.00018, 0.0018, 0.018, 0.18]}}, "fermi_level_above_the_conduction_band_bottom_eV": {"300 K": [-0.12, -0.06, 0.01, 0.16], "600 K": [-0.29, -0.17, -0.04, 0.11], "900 K": [-0.5, -0.32, -0.14, 0.06]}, "conductivity_mass_in_electron_masses": {"300 K": [1.7, 1.7, 1.7, 2.9], "600 K": [2.4, 2.4, 2.5, 4.1], "900 K": [3.9, 3.9, 4.1, 5.9]}, "seebeck_mass_in_electron_masses": {"300 K": [1.8, 1.8, 1.7, 1.3], "600 K": [1.6, 1.6, 1.6, 1.4], "900 K": [1.6, 1.6, 1.6, 1.3]}, "highest_power_factor_over_relaxation_time_1e10_W_per_m_K2_s": {"300 K": 5.1, "600 K": 8.0, "900 K": 8.1}, "doping_at_that_power_factor_per_cm3": {"300 K": 1e+20, "600 K": 2e+20, "900 K": 4e+20}, "seebeck_coefficient_at_that_power_factor_microvolt_per_K": {"300 K": -173, "600 K": -182, "900 K": -193}, "gap_of_these_bands_eV": 6.73}, "structure": {"cell": {"a": 4.868, "c": 30.664}, "sites": [["Zn", "3a", 0, 0, 0], ["C", "6c", 0, 0, 0.2212], ["S", "6c", 0, 0, 0.2814], ["O", "18f", 0.0311, 0.39, 0.3738], ["F", "18f", 0.0212, 0.2675, 0.2068]], "relaxed_in": "r²SCAN+rVV10", "starting_structure": "a calculated one from the Materials Cloud three-dimensional crystals database, as copied in the data set Massive Atomic Diversity"}, "ground_state": {"method": "r²SCAN+rVV10", "program": "dft", "energy_above_hull_meV_per_atom": 127, "magnetic_order": "none"}, "notes_on_the_results": {"notes": ["The bands have a gap of 6.73 eV, against a gap of 6.73 eV without spin–orbit coupling.", "Within 0.3 eV of their bottom, the conduction bands have minima at Γ (one valley) and at the zone-boundary point k = (0, 0.5, 1) (3 valleys, 0.20 eV higher). Here k is in the reciprocal axes of the conventional cell. Valleys with a barrier of under 15 meV between them count as one. Where two bands cross, the interpolation can make the crossing look like a valley.", "The sums count the calculated bands' states within 1.2 eV of the band edges, with BoltzTraP2's limit on the Fermi function's argument (fd._FD_XMAX) set to 60. For the second set, our script finds the mean squared velocity at each energy in bins of 0.005 meV, on up to eight randomly shifted k-meshes.", "BoltzTraP2 interpolated the bands from 1,042 k-points that symmetry leaves distinct, and misses further points near the edges by about 1 meV. The crystal's lattice planes lie up to 10.2 Å apart, so each k-point near a band edge was put on a line of 16 across the zone, at right angles to those planes. As a check, the sums were repeated with lines of half as many, and with a Fourier series that is smoother from one line to the next, each time with other random shifts. That changes the given tables of Seebeck coefficients and conductivities by 1% or less, with a coefficient's size taken as at least 86 μV/K and at most 500.", "The values without an axis are for grains of all orientations side by side. It can conduct under 5% as well along c as it does at best, so the coefficient there is of little use."]}, "run_times": {"this_property": ["r²SCAN single point (17 atoms, 49 k-points): 6 s on 4 vCPUs (AMD EPYC).", "r²SCAN single point (17 atoms, 242 k-points): 7 s on 16 vCPUs (AMD EPYC).", "r²SCAN single point with band energies (17 atoms, 49 k-points, bands at 69 k-points): 8 s on 16 vCPUs (AMD EPYC).", "r²SCAN single point with band energies (17 atoms, 49 k-points, bands at 10 k-points): 4 s on 4 vCPUs (AMD EPYC).", "r²SCAN+SOC single point with band energies, 2 runs (17 atoms, 49 k-points): 15 s (bands at 42 k-points) and 52 s (bands at 222 k-points) on 16 vCPUs (AMD EPYC).", "r²SCAN+SOC single point with band energies, 4 runs (17 atoms, 49 k-points, bands at 206 k-points): 41 s to 1.8 min each on 16 vCPUs (Intel Xeon), summing to 4.8 min.", "BoltzTraP2, band interpolation and Boltzmann transport, 3 runs (17 atoms, 6 bands): from 12 s (522 irreducible k-points) to 25 s (1,042 irreducible k-points) on 4 vCPUs (AMD EPYC), summing to 53 s.", "BoltzTraP2, band interpolation and search for valleys (17 atoms, 6 bands, 224 irreducible k-points): 2 s on 4 vCPUs (AMD EPYC).", "Together these used 1.7 vCPU-hours."]}}